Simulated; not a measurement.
{"step": "Ni(tmeda)(C2H4)Cl* → Ni(tmeda)Cl* + C2H4*", "abbreviations": {"tmeda": "tetramethylethylenediamine, C6H16N2"}, "face": "NiAl(110)", "about": "Part of a network of reactions for the thermal atomic layer deposition of NiAl on itself. The slab was cut from the crystal at rev-vdW-DF2's lattice (a = 2.881 Å), and is 6.2 Å thick, with its lowest 50% of atoms held and Al and Ni outermost. In rev-vdW-DF2 it had the lowest surface energy of 8 endings of 5 low-index faces that aren't polar, each in its smallest cell, at chemical potentials midway between those of the film's equilibria with its two neighbouring solids. In rev-vdW-DF2's tests of this slab with Cl, CO and an adatom, a finer k-mesh than the energies' moved an energy of adsorption by up to 0.02 eV (1.2%), a wider cell (where the site was the same) by 0.01 eV (1.1%), and more held layers by 0.04 eV (2.9%), where the percentages are of those energies' mean size.", "method": "Plane-wave PAW DFT in our DFT code. rev-vdW-DF2 made the structures and vibrations, from starts that learned potentials proposed, and r²SCAN+rVV10, optB88-vdW and RPBE are single points on those structures. optB88-vdW is close kin to rev-vdW-DF2, so their agreement shows little, and RPBE has no dispersion, so it binds large fragments too weakly. A star marks what is adsorbed. Each fragment is alone in its cell on a clean face, where a film that grows is crowded and rough. Energies are electronic, with no zero-point energy unless they say so. The slab is Al56Ni56, with its lowest 56 atoms held, in a cell of 1.64 nm² by 25 Å, with a dipole correction. Its k-mesh is 2×2 shifted for structures and 3×3 for energies, which are extrapolated from a Gaussian smearing of 0.2 eV. Each energy had a search for lower electronic states. rev-vdW-DF2's also tested for a magnet, and the other methods have spin only where it found one. Wavenumbers are with the slab held still, so by the reduced mass the stretch of a bond to one of its atoms is too low, by up to about half where that atom is much the lighter. Reactants and products are each at their lowest found, and apart, from runs that aren't among those timed here. Atoms count as bonded within 1.22 times the sum of their covalent radii plus 0.1 Å, and hollows of different stacking aren't told apart.", "search": "The learned potential PET-MAD began 64 scans, and refined the lowest. Another learned potential climbed from 32 copies of the lowest tops. DFT tried 2 of the lowest paths, and a lower one may exist. Moves between sites and conformers are taken to be faster than the step. One calculator jumped between all these structures, which is the likely cause of any warning on its trajectory's energy.", "known_errors": ["Against 15 barriers of small molecules on Ru, Rh, Ir and NiAl, derived from measurements (three are those of functionals that match molecular beams, one of them RPBE), the mean absolute error was 0.41 eV (46% of the mean size) in rev-vdW-DF2, 0.50 (55%) in r²SCAN+rVV10, 0.35 (39%) in optB88-vdW and 0.16 (18%) in RPBE. On average rev-vdW-DF2 put the 7 from the gas 0.56 eV (77%) too low, the 5 splittings on the surface 0.29 eV (31%) too low and the 3 recombinations 0.28 eV (22%) too high. In rev-vdW-DF2, 29 differences between them of over 0.2 eV (0.87 on average) were 58% off, and 86% had the right sign. So rev-vdW-DF2 missed our pass mark (0.2 eV and 25%, with differences under 50% off and 85% right in sign). RPBE met it. Trends between faces are barely tested. No measured case had a halogen, a precursor or a large ligand, or was on Mo or a silicide.", "In all 26 whole reactions that were checked against tabulated enthalpies (of metal halides, carbonyls and RuO₄), all four methods put the way from the gaseous precursor to the film too far uphill, by a mean 1.6 to 1.9 eV a molecule (47% to 57% of the mean size). Their spread doesn't show this error, and how it's shared among the steps is unknown.", "A random 162 steps were searched again on PET-MAD alone, about three times as hard and from another seed. In rev-vdW-DF2 its top was over 0.1 eV lower (about 14% of a typical barrier) in 24, and that much higher in 11. Only 10 of the lower ones were converged saddles that lead to the products, and those were at most 0.5 eV lower.", "As a test of the program alone, VASP made r²SCAN+rVV10 single points on the same structures for 1099 steps of smaller fragments without spin. Its barriers differed from our DFT code's by a mean 0.004 eV (0.6% of their mean size), and by at most 0.03."], "outcome": "On the lowest proposed path DFT couldn't converge this step's saddle, so the barrier is only an estimate, which may be too high or too low. The top is no stationary point: DFT relaxed it with its reacting coordinates held where PET-MAD's path was highest, and with springs on any other bond within the adsorbate that was about to part. ", "reaction_energy_eV": {"rev-vdW-DF2": -0.38, "r²SCAN+rVV10": -0.56, "optB88-vdW": -0.28, "RPBE": -0.43, "range": "0.28 eV, 68% of their mean size (0.28 eV without RPBE)", "signs": "agree"}, "in_rev-vdW-DF2": {"apart": {"Ni(tmeda)(C2H4)Cl*": "Ni to 2 Al; N to 1 Al; Cl to 1 Al", "Ni(tmeda)Cl*": "Ni to 2 Al and 2 Ni; N to 1 Al; Cl to 1 Ni", "C2H4*": "C to 1 Ni (×2)"}, "at_the_top": {"bonds_to_the_slab_Å": {"Ni1–Al(s)": [2.27, 2.98], "Ni1–Ni(s)": [2.39], "N23–Al(s)": [2.3], "Cl32–Al(s)": [2.35]}, "own_bonds_Å": {"C2–C5": 1.33, "Ni1–N12": 2.15, "C8–N12": 1.48, "N12–C13": 1.48, "N12–C17": 1.5, "C17–C20": 1.53, "C20–N23": 1.5, "N23–C24": 1.48, "N23–C28": 1.48, "Ni1–Cl32": 2.33}, "bader_charge_e": -0.92, "bader_charges_e": {"Ni1": -0.12, "C2": -0.07, "C5": -0.06, "C8": 0.3, "N12": -0.92, "C13": 0.29, "C17": 0.28, "C20": 0.27, "N23": -1.06, "C24": 0.28, "C28": 0.29, "Cl32": -0.74}, "work_function_eV": {"clean": 4.87, "with_it": 3.73}, "d_band_centre_of_the_bonded_atoms_when_clean_eV": -1.54, "largest_move_of_a_slab_atom_Å": 0.35, "wavenumbers_cm-1": "36i 33 50 59 67 76 83 93 101 109 121 135 142 155 158 171 182 206 210 222 232 238 265 288 305 320 334 338 434 440 467 488 509 766 792 794 842 923 937 956 956 998 1007 1018 1045 1049 1076 1084 1123 1131 1171 1172 1191 1212 1218 1259 1301 1330 1331 1376 1383 1388 1407 1408 1416 1418 1419 1423 1426 1428 1437 1441 1446 1452 1458 1622 2848 2876 2888 2889 2895 2899 2903 2938 2985 2994 2997 3012 3017 3027 3028 3035 3041 3061 3098 3122", "structure_Å": "Ni1 0.00 0.00 1.74; C2 1.47 -2.55 3.42; H3 1.13 -3.38 2.79; H4 0.68 -1.95 3.87; C5 2.76 -2.30 3.60; H6 3.11 -1.47 4.22; H7 3.54 -2.91 3.13; C8 -0.23 0.89 4.60; H9 0.30 -0.04 4.84; H10 -0.07 1.62 5.42; H11 -1.30 0.66 4.52; N12 0.29 1.43 3.32; C13 1.75 1.59 3.47; H14 2.17 2.05 2.57; H15 2.22 0.60 3.60; H16 1.99 2.23 4.35; C17 -0.28 2.79 3.09; H18 0.11 3.45 3.89; H19 0.13 3.16 2.13; C20 -1.80 2.85 3.05; H21 -2.20 2.09 2.36; H22 -2.21 2.64 4.06; N23 -2.37 4.18 2.61; C24 -3.77 4.23 3.10; H25 -4.32 3.35 2.74; H26 -4.26 5.13 2.70; H27 -3.79 4.25 4.20; C28 -1.64 5.32 3.20; H29 -1.63 5.26 4.30; H30 -0.61 5.36 2.82; H31 -2.14 6.25 2.89; Cl32 -2.06 -0.80 2.47; Al(s) -0.23 1.28 -0.12; Al(s) -2.49 -0.49 0.18; Ni(s) -0.10 -1.35 -0.23; Al(s) -2.50 4.45 0.33"}}, "notes": ["Whatever has over nine atoms other than H is in a wider cell than the rest. Each energy is taken against its own cell's clean slab.", "In RPBE the top lies below the reactants or the products, so the barrier is only the rise to the higher of those."], "run_times": ["a search for a fragment's poses with the learned potential PET-MAD (144 atoms): 1,822 s on 16 vCPUs (Intel Xeon).", "a search for a step's saddles with the learned potential PET-MAD (144 atoms): 4,829 s on 16 vCPUs (AMD EPYC).", "rev-vdW-DF2 search for a saddle and its ends in our DFT code, with the learned potential PET-MAD choosing the steps, 2 runs (144 atoms): 1,251 to 1,559 s each on 16 vCPUs (AMD EPYC, Intel Xeon).", "rev-vdW-DF2 relaxation of a slab in our DFT code (112 atoms): 39 s on 16 vCPUs (AMD EPYC).", "rev-vdW-DF2 single point on a slab in our DFT code, with a search for lower electronic states, 3 runs (112 to 144 atoms): 30 to 2,881 s each on 16 vCPUs (AMD EPYC).", "r²SCAN+rVV10 single point on a slab in our DFT code, with a search for lower electronic states, 2 runs (112 to 144 atoms): 181 to 575 s each on 16 vCPUs (AMD EPYC, Intel Xeon).", "optB88-vdW single point on a slab in our DFT code, with a search for lower electronic states, 2 runs (112 to 144 atoms): 49 to 153 s each on 16 vCPUs (AMD EPYC).", "RPBE single point on a slab in our DFT code, with a search for lower electronic states, 2 runs (112 to 144 atoms): 39 to 110 s each on 16 vCPUs (AMD EPYC, Intel Xeon).", "searches for saddles and their ends with a learned potential, and not DFT (144 atoms): 31 s on one shared H100.", "rev-vdW-DF2 force constants of an adsorbate by finite differences in our DFT code, 6 runs (144 atoms): 774 to 1,736 s each on 16 vCPUs (AMD EPYC, Intel Xeon)."]}